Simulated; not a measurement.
{"formula": "Ba2PdAu", "space_group": "P4/mmm", "property": "orbital make-up of the electronic states", "method": {"name": "r²SCAN, with Löwdin's projections of the states", "program": "our DFT code", "known_error": "In our tests on 61 crystals, our DFT code and VASP agreed within 0.05 eV on a centre and 1 point on a share nine times in ten, but another choice of orbitals often changes a share by 10 to 60% of itself, and typically moves a centre by 0.1 eV, or by 0.3 for an early metal's d and 0.7 for a metal's p."}, "notes": ["Our DFT code projects the states on free atoms' orbitals, made orthogonal by Löwdin's method, and our own script averages over energy, so counts and shares are approximate.", "A shell's centre is the mean energy of the middle 80% of its filled states, over all its element's atoms, and its marks are the means around their 10% and 90% points. Its count includes its share of the bonds, so a formally empty shell has one too.", "Energies are from the Fermi level, and states are counted down to −12 eV, or −17 for Ba 5p. A shell may have gaps between its marks, so its centre is a mean and needn't be a level. Weight in a distant band can pull a mark far out, and the centre too.", "Densities of states are of both spins, and are converged to about 5%, except beside narrow peaks and in dips. Those at the Fermi level are averaged over about 0.1 eV, so beside a steep edge they take in its tail.", "The rest of the states lies in shells that aren't named, such as most elements' outer s, or in no orbital, as between the atoms. Most metals' empty p shells aren't projected on, so their neighbours' counts and shares take in part of that weight.", "The empty d shell of Ba is projected on for the shares, and not for the counts.", "The d shell of Ba is wide enough to take in part of the neighbours' states, so its weight at the Fermi level can be too high.", "These states are calculated without spin–orbit coupling, which would split Au 5d and Ba 5p."], "caution": "The crystal's structure or ground state is in some doubt; see the notes after the results.", "values": {"filled_shells": {"Ba 5p": {"electrons_per_atom": 6.0, "centre_eV": -14.19, "lower_mark_eV": -14.6, "upper_mark_eV": -13.8}, "Pd 4d": {"electrons_per_atom": 9.7, "centre_eV": -2.48, "lower_mark_eV": -2.8, "upper_mark_eV": -2.1}, "Au 5d": {"electrons_per_atom": 9.8, "centre_eV": -4.74, "lower_mark_eV": -4.9, "upper_mark_eV": -4.5}}, "states_at_the_fermi_level_per_eV_per_atom": 0.48, "mean_states_per_eV_per_atom_in_ranges_from_the_fermi_level": {"−1.5 to 0 eV": 0.3, "−0.3 to 0 eV": 0.4, "0 to 0.3 eV": 0.61, "0 to 1.5 eV": 0.74}, "shares_at_the_fermi_level_percent": {"Ba 5d": 67, "Pd 4d": 4, "Au 5d": 2, "the rest": 27}, "states_at_the_fermi_level_per_eV_per_atom_of_its_element": {"Ba 5d": 0.64, "Pd 4d": 0.072, "Au 5d": 0.036}}, "structure": {"cell": {"a": 5.532, "c": 3.954}, "sites": [["Ba", "2e", 0, 0.5, 0.5], ["Pd", "1a", 0, 0, 0], ["Au", "1c", 0.5, 0.5, 0]], "relaxed_in": "r²SCAN", "starting_structure": "a calculated one from the Alexandria database"}, "ground_state": {"method": "r²SCAN", "program": "our DFT code", "energy_above_hull_meV_per_atom": 42, "magnetic_order": "none"}, "notes_on_the_results": {"notes": ["Within 1.5 eV of the Fermi level the density of states, per eV and atom and averaged over about 0.1 eV, is highest (1.20) at the upper end of that range. Within 1.5 eV of the Fermi level it is lowest (0.095) at −0.95 eV.", "The remaining notes are on the crystal's structure and ground state.", "The crystal lies 42 meV per atom above another structure of this formula, one from OQMD in space group P2_1/m."]}, "run_times": {"this_property": ["Our DFT code, r²SCAN single point with density of states, 2 runs (4 atoms, 441 k-points, 2,448-point k-mesh for the density of states): 34 to 50 s each on 4 vCPUs (Intel Xeon).", "Of these, the runs added for the analysis of the shells (methods run: r²SCAN) used 3.3 vCPU-minutes.", "Of these, the runs added for the analysis of the Fermi level (methods run: r²SCAN) used 2.3 vCPU-minutes.", "A calculation may also rest on runs that weren't added for it."]}}